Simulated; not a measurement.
{"formula": "Cs2NaSc3F12", "space_group": "R-3m", "property": "electric field gradients and quadrupole couplings", "method": {"name": "r²SCAN", "program": "dft", "known_error": "In our tests on 74 crystals, 83 quadrupole couplings of various elements lay typically 10% from the measured ones, and within 25% four times in five, though small ones can be far off."}, "notes": ["The gradients are for atoms at rest. Vzz is the tensor's principal value of largest size. A coupling is the size of eQVzz/h, for the isotope's tabulated quadrupole moment Q (Stone, IAEA, INDC(NDS)-0833, 2021). A site's number counts its element's sites in the structure's order.", "The remaining notes are on the crystal's structure and ground state.", "The gap of a halide in r²SCAN is typically 25 to 35% too narrow, by our tests."], "caution": "Some of these results are doubtful; see the notes after them.", "values": {"sites": {"Cs": {"Vzz_1e21_V_per_m2": 1.46, "asymmetry": 0.0, "isotope": "133Cs", "quadrupole_coupling_size_MHz": 0.121, "highest_NQR_line_MHz": 0.026}, "Na": {"Vzz_1e21_V_per_m2": 0.8, "asymmetry": 0.0, "Vzz_axis": "along c", "isotope": "23Na", "quadrupole_coupling_size_MHz": 2.0, "highest_NQR_line_MHz": 1.0}, "Sc": {"Vzz_1e21_V_per_m2": -4.88, "asymmetry": 0.24, "isotope": "45Sc", "quadrupole_coupling_size_MHz": 26.0, "highest_NQR_line_MHz": 5.53}, "F1": {"Vzz_1e21_V_per_m2": 4.02, "asymmetry": 0.66}, "F2": {"Vzz_1e21_V_per_m2": 1.23, "asymmetry": 0.84}}}, "structure": {"cell": {"a": 7.749, "c": 18.716}, "sites": [["Cs", "6c", 0, 0, 0.368], ["Na", "3a", 0, 0, 0], ["Sc", "9d", 0.5, 0, 0.5], ["F", "18h", 0.1264, 0.8736, 0.1789], ["F", "18h", 0.1479, 0.8521, 0.9374]], "relaxed_in": "r²SCAN", "starting_structure": "a calculated one from the Alexandria database"}, "ground_state": {"method": "r²SCAN", "program": "dft", "energy_above_hull_meV_per_atom": 22, "magnetic_order": "none"}, "notes_on_the_results": {"notes": ["Where the asymmetry is near 1, Vzz's sign and axis say little."]}, "run_times": {"this_property": ["r²SCAN single point with electric field gradients (18 atoms, 5×5×5 k-mesh): 13 s on 4 vCPUs (Intel Xeon)."]}}